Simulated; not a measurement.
{"formula": "Cs2AcNpSe4", "space_group": "P2/m", "property": "electric field gradients and quadrupole couplings", "method": {"name": "r²SCAN+rVV10", "program": "dft", "known_error": "In our tests on 74 crystals, none a known magnet or with a U, 83 quadrupole couplings lay typically 10% from the measured ones, but small ones can be far off, and in four salts with nearly degenerate d orbitals Fe's Mössbauer splittings were mostly 1.6 to 3 times too large."}, "notes": ["The gradients are for atoms at rest. Vzz is the tensor's principal value of largest size. A coupling is the size of eQVzz/h, for the isotope's tabulated quadrupole moment Q (Stone, IAEA, INDC(NDS)-0833, 2021). A site's number counts its element's sites in the structure's order.", "Spin–orbit coupling is left out, which can move the gradients at and beside Np. In our tests it moved some heavy elements' by next to nothing, and Bi's in Bi₂Se₃ by over half.", "We haven't compared a gradient at Ac with measurement, so the known error doesn't cover it.", "The gradients are those of the magnetic state, whose order, uneven filling of the orbitals or slight distortion can give a site a gradient or an asymmetry that the structure's symmetry forbids. Where it makes a site's atoms differ, the largest is given. An NQR line leaves out the hyperfine field of that order, which would split it.", "The remaining notes are on the crystal's structure and ground state.", "A partly filled 5f shell has several states in r²SCAN, and a calculation can end in one that is up to 0.1 eV per atom above the lowest, with another gap and another ranking of the magnetic orders.", "The ground state's moments on neptunium are the spins alone, without the orbital moments that spin–orbit coupling brings. The real moments on neptunium, and their order, may be quite different, or they may vanish.", "r²SCAN puts the filled 5f levels of neptunium too high and the empty ones too low, so the real gap may be much wider than r²SCAN's.", "With spin–orbit coupling a gap in r²SCAN+rVV10 is usually too narrow, so it needn't be nearer the real one than the gap without.", "r²SCAN+rVV10 can choose the wrong magnetic order, or give one to a crystal that really has none."], "caution": "The crystal's structure or ground state is in some doubt; see the notes after the results.", "structure": {"cell": {"a": 7.757, "b": 4.476, "c": 8.715, "beta": 107.19}, "sites": [["Cs", "1a", 0, 0, 0], ["Cs", "1e", 0.5, 0.5, 0], ["Ac", "1f", 0, 0.5, 0.5], ["Np", "1g", 0.5, 0, 0.5], ["Se", "2m", 0.2439, 0, 0.6969], ["Se", "2n", 0.2808, 0.5, 0.309]], "relaxed_in": "r²SCAN+rVV10", "starting_structure": "a calculated one from the Alexandria database"}, "values": {"sites": {"Cs1": {"Vzz_1e21_V_per_m2": -10.2, "asymmetry": 0.15, "Vzz_axis": "at 45° to its shortest bond (to Se)", "isotope": "133Cs", "quadrupole_coupling_size_MHz": 0.85, "highest_NQR_line_MHz": 0.182}, "Cs2": {"Vzz_1e21_V_per_m2": -12.0, "asymmetry": 0.15, "Vzz_axis": "at 43° to its shortest bond (to Se)", "isotope": "133Cs", "quadrupole_coupling_size_MHz": 0.993, "highest_NQR_line_MHz": 0.212}, "Ac": {"Vzz_1e21_V_per_m2": 13.1, "asymmetry": 0.4}, "Np": {"Vzz_1e21_V_per_m2": null}, "Se1": {"Vzz_1e21_V_per_m2": 2.72, "asymmetry": 0.67}, "Se2": {"Vzz_1e21_V_per_m2": -2.44, "asymmetry": 0.14}}}, "ground_state": {"method": "r²SCAN+rVV10", "program": "dft", "energy_above_hull_meV_per_atom": 10, "magnetic_order": "ferromagnetic", "kind_of_order_is_decided_in_this_method": false}, "notes_on_the_results": {"notes": ["In 10²¹ V/m², Vzz comes out as +12.8 (asymmetry 0.12) at Np. That isn't given as a value, since the f shell may be partly filled, and this calculation can't be relied on for which of its orbitals are filled.", "The remaining notes are on the crystal's structure and ground state.", "The magnetic order is undecided, since the lowest states are too close to rank with confidence.", "The gap depends on the order: in r²SCAN+rVV10 and on the same k-points, another state, with opposed spins and no net moment, has a gap that is 0.11 eV wider."]}, "run_times": {"this_property": ["r²SCAN+rVV10 single point with electric field gradients (8 atoms, 160 k-points, spin-polarised): 1.7 min on 16 vCPUs (Intel Xeon)."]}}